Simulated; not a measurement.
{"formula": "SrLaInO4", "space_group": "Pca2_1", "property": "point defect", "of": {"defect": "In vacancy"}, "method": {"name": "HSE06 supercell at one k-point, with the atoms held where r²SCAN left them after a search in PBEsol, and corrected for its size", "program": "VASP 6.6.1, with our DFT code for the band gap and the permittivities, and pydefect 0.10.1 for the correction", "known_error": "This sort of defect wasn't checked systematically, but donors' levels deeper than 0.1 eV were 0.3 eV from measured ones on average, and anion vacancies' 0.5 eV; it binds localised holes less deeply than our study in r²SCAN, by up to 2 eV in the widest gaps."}, "notes": ["Charges from +3 to −3 were calculated, in a supercell of 112 atoms whose images lie 11.9 Å apart. There, at one mean-value k-point, away from Γ, VASP relaxed 68 defect structures with PBEsol, and then, with r²SCAN, the best at each charge that the defect held. A relaxation stops, often at its first step in the second functional, once it is predicted to gain under 4 meV more in the first or 8 meV in the second, and that gain is counted. One that runs out of steps may have up to 50 meV left. The size correction (after Kumagai and Oba) uses a static permittivity of 17.6 to 17.9 by axis.", "Only the nearest neighbours are listed, so longer bonds may be left out.", "The remaining notes are on the crystal's structure and ground state.", "The gap in r²SCAN is typically 20 to 30% too narrow, by our tests."], "caution": "Some of these results are doubtful; see the notes after them.", "values": {"host_band_gap_eV": 4.31, "stable_charges": null, "transition_levels": [{"charges": "+3/+1", "above_valence_band_eV": null, "below_conduction_band_eV": null}, {"charges": "+1/-1", "above_valence_band_eV": 1.23, "below_conduction_band_eV": 3.08}, {"charges": "-1/-3", "above_valence_band_eV": 1.4, "below_conduction_band_eV": 2.91}]}, "structure": {"cell": {"a": 12.557, "b": 5.945, "c": 5.86}, "sites": [["Sr", "4a", 0.1477, 0.2067, 0], ["La", "4a", 0.146, 0.6932, 0.4808], ["In", "4a", 0.0005, 0.2461, 0.4895], ["O", "4a", 0.0281, 0.46, 0.7804], ["O", "4a", 0.0324, 0.9511, 0.69], ["O", "4a", 0.1696, 0.3008, 0.4138], ["O", "4a", 0.1744, 0.7756, 0.0823]], "relaxed_in": "r²SCAN", "starting_structure": "a calculated one from the Materials Project"}, "ground_state": {"method": "r²SCAN", "program": "our DFT code", "energy_above_hull_meV_per_atom": 35, "magnetic_order": "none"}, "notes_on_the_results": {"notes": ["VASP then ran HSE06 on seven of the defect's structures and on the perfect cell, with the atoms held. Those are the states that were stable in r²SCAN or might become so, and the hybrid hasn't tested any other charge. The valence-band top is the perfect cell's highest level, moved by r²SCAN's step from its k-point to the true top, and the gap of 4.3 eV is HSE06's by our DFT code.", "The study in r²SCAN has these doubts. At a charge of +3, but for the move of the valence-band top to HSE06's, holes are bound hardly more deeply than in the perfect crystal, if at all, and may lie on the host. So that charge isn't counted. The charge +2 came out stable among r²SCAN's own states, so the level that skips it may be false. By this method a hole also traps itself in the perfect crystal, by 0.48 eV, so no more than the rest of its depth binds it to the defect. Whether a charge more positive than +1 is stable isn't known, since that turns on an energy that this method can't give. The hybrid ran only on its structures, so a level beside a charge of +3 isn't settled here either.", "As the Fermi level rises through the gap, the defect's charge seems to go from +3 to +1, then −1, then −3. (+3/+1) isn't settled, and came out 0.06 eV above the valence-band top and 4.25 eV below the conduction-band bottom. It takes more than one electron at once, and there the charge +2 lies at most 0.06 eV higher (which is what a free hole adds to the charge of +1), so the size of any negative U isn't known. (+1/−1) lies 1.23 eV above the valence-band top and 3.08 eV below the conduction-band bottom. It takes more than one electron at once, but there the charge 0 lies 0.06 eV higher, so near that a negative U isn't shown. (−1/−3) lies 1.40 eV above the valence-band top and 2.91 eV below the conduction-band bottom. It takes more than one electron at once (negative U), and there the charge −2 lies 0.34 eV higher.", "Counting from the valence-band top, the study from r²SCAN's energies, in the same gap, has (+3/+1) at 0.14 eV; (+1/−2) at 1.12 eV; (−2/−3) at 1.51 eV. That study's energy at a charge of −2 isn't plain r²SCAN's, whose self-interaction tends to spread a carrier. The trapped hole's energy is taken from its orbital, as calculated in the same structure without that carrier. Not all of that study's levels are settled.", "At a charge of −3, one O atom nearby moves 1.0 Å away from the site, and then has 1 La at 2.21 Å and 2 Sr at 2.31 to 2.36 Å. At a charge of −1, one O atom nearby moves 1.6 Å, and then has 1 O at 1.48 Å. At a charge of +1, one O atom nearby moves 1.8 Å, and then has 2 O at 1.44 to 1.48 Å. At a charge of +3, one O atom nearby moves 1.9 Å, and then has 1 O at 1.36 Å, while one other O atom moves 1.6 Å, and 4 atoms have between them formed 2 O–O bonds of 1.36 to 1.41 Å.", "At a charge of 0, HSE06 leaves a force of 1.8 eV/Å, net of any in the perfect cell, on an atom of a localised state that misses being stable by 0.06 eV, so that state might gain up to some tenths of an eV by relaxing. With self-interaction taken out, the study in r²SCAN traps a hole 1.51 eV from the valence-band top, at a charge of −2. Methods can differ by half an eV or more on such a carrier, even on one structure.", "At a charge of −1 or above, the vacancy's holes can bond the anions around it in many ways. So further starting structures brought those anions together, or moved one towards the empty site. The most promising new structures, if any, were also relaxed in r²SCAN, and count where it finds them clearly lower. A still lower one isn't ruled out. That near the valence-band top, and at so high a charge, (+3/+1) may not lie in the gap at all, given the error of the correction for the cell's size.", "HSE06 often makes so wide a gap too narrow, by a few tenths of an eV or, in the widest, by over 2 eV, so levels may lie further from one edge or both than is given, and one just inside the true gap may be missed."]}, "run_times": {"this_property": ["Our DFT code, r²SCAN single point (28 atoms, 24 k-points): 27 s on 4 vCPUs (Intel Xeon 6975P-C).", "Our DFT code, HSE06 single point with band energies (28 atoms, 18 k-points, bands at 1 k-point): 2.5 min on 16 vCPUs (AMD EPYC).", "Our DFT code, r²SCAN single point with band energies (28 atoms, 75 k-points, bands at 4 k-points): 16 s on 4 vCPUs (AMD EPYC 9R05).", "Our DFT code, r²SCAN DFPT Γ-point phonons, permittivity and Born charges with their ground state (28 atoms, 24 k-points, further k-points of its own for the field's response): 7.1 min on 4 vCPUs (Intel Xeon 6975P-C).", "pydefect, finite-size charge corrections, 89 runs: 2 to 5 s each on 4 vCPUs, summing to 3.7 min.", "Its runs, timed or not, include those on the perfect crystal, and the semilocal search for the defect's structures."]}}